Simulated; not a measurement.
{"formula": "TaNb2Pd", "space_group": "P4mm", "property": "optical response and colour of a metal", "method": {"name": "r²SCAN", "program": "dft", "known_error": "In our tests on 21 metals, its reflectance near 633 nm missed the measured one by 4 percentage points in the median, but by 19 to 28 in copper, TiN and AuAl₂, and in an earlier test by 38 in VN."}, "notes": ["The spectrum is that of independent particles, without local fields or spin–orbit coupling. The free electrons' damping isn't calculated, but taken as 0.1 eV. The transitions between bands are smeared by 0.1 eV, and their lifetimes, which would smooth peaks and dips, are left out.", "A reflectance is a flat surface's at normal incidence, and the colour is that of its mirror reflection in daylight. They and ε are means over polarisations. The film is free-standing and has that mean ε, and the sunlight is AM1.5G. The sphere is far smaller than the wavelength, and a value for a range is a mean over photon energy.", "The lowest plasmon is taken as the first energy at which ε₁ rises through zero with an ε₂ under 2, or under 5 if that zero is sharp. The strongest peak of energy loss can lie far higher. Over 8 eV ε₁ often grazes zero, so the plasmon can be many eV wide, and another zero could have counted. Its energy hasn't been tested against measurement."], "values": {"unscreened_plasma_energy_of_free_electrons_eV": 5.1, "least_unscreened_plasma_energy_over_polarisations_eV": 4.97, "polarisation_of_plasmon_and_onset": "none, as they are those of the mean ε", "lowest_plasmon_eV": 13.19, "interband_onset_eV": null, "reflectance_percent": {"450 nm": 60, "550 nm": 64, "633 nm": 66, "650 nm": 66}, "permittivity_at_633_nm": {"ε1": -7.7, "ε2": 32}, "interband_ε2": {"0.5 eV": 83, "0.75 eV": 51, "1 eV": 54, "1.25 eV": 40, "1.5 eV": 35, "2 eV": 31, "3 eV": 14, "5 eV": 15}, "plasmonic_quality_−ε1/ε2_at_633_nm": 0.24, "colour_CIELAB": {"L*": 84, "a*": -1, "b*": 4, "C*": 4}, "sunlight_absorbed_by_an_opaque_piece_percent": 34, "daylight_through_a_10_nm_film_percent": 15, "width_of_hyperbolic_range_eV": 0.0, "absorption_of_a_small_sphere_in_water_um2_per_um3": {"400 to 700 nm": 12, "700 to 1350 nm": 3.5}, "mean_interband_ε2_from_800_to_2500_nm": 50}, "structure": {"cell": {"a": 3.311, "c": 6.292}, "sites": [["Ta", "1a", 0, 0, 0], ["Nb", "1a", 0, 0, 0.4889], ["Nb", "1b", 0.5, 0.5, 0.2464], ["Pd", "1b", 0.5, 0.5, 0.7491]], "relaxed_in": "r²SCAN", "starting_structure": "a calculated one from the Alexandria database"}, "ground_state": {"method": "r²SCAN", "program": "dft", "energy_above_hull_meV_per_atom": 82, "magnetic_order": "none"}, "notes_on_the_results": {"notes": ["The free electrons' plasma energy is 5.10 eV (5.2 across c and 5.0 along c). The mean ε₁ first rises through zero at 1.52 eV, but with an ε₂ of 36 that is too damped to count as a plasmon. The lowest zero that is sharp, or has little loss, is the plasmon at 13.19 eV.", "Up to 8 eV, the mean ε₂ of the transitions between bands has a local peak of 17 at 4.0 eV. It is already over 1 at 0.3 eV, the lowest energy that is looked at, so no onset is given. A clear window, in which it stays under 1 just above the plasmon, is looked for only where the plasmon lies under 5 eV.", "At 633 nm, depending on the polarisation, it reflects 64% across c and 68% along c, a contrast of 4 points.", "The absorption of a small sphere of it in water has no strong, clear peak between 0.5 and 5 eV, but rises to 39 μm² per μm³ by 5 eV. The sphere's plasmon needs ε₁ near −3.5 and a small ε₂.", "From 4.64 eV to 4.89 eV, ε₁ is negative for one polarisation and positive for another, and that is the widest of several such stretches. But to count as hyperbolic it has to be larger in size than ε₂ in both, and no such range is 0.05 eV wide. Within that stretch it comes nearest at 4.76 eV, where ε is −4.8 + 13i across c and 1.2 + 16i along c."]}, "run_times": {"this_property": ["r²SCAN single point with independent-particle optics (4 atoms, 810 k-points, 405-point k-mesh for the optics, 72 bands, k·p interpolation between the k-points): 36 s on 4 vCPUs (AMD EPYC)."]}}